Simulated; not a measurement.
{"formula": "ScZrNi4In2", "space_group": "P-6m2", "property": "plasma frequency and Fermi velocity", "method": {"name": "r²SCAN", "program": "The DFT code and BoltzTraP2 26.3.1", "known_error": "In our tests on 28 metals, its plasma frequencies missed the measured ones by 13% in the median and were mostly too high, most of all in the magnets Fe and FeSn, at 1.7 and 2.6 times the measured."}, "notes": ["BoltzTraP2 interpolated the bands from 135 irreducible k-points. The sums over the Fermi surface are at 300 K, without spin–orbit coupling. The plasma frequency is Drude's, unscreened. All electrons are taken to have one mean free path λ, which isn't calculated. Correlations that make electrons heavier are left out."], "values": {"plasma_frequency_eV": 4.16, "rms_fermi_velocity_1e5_m_per_s": 3.69, "resistivity_times_mean_free_path_1e-16_ohm_m2": 11.2, "lowest_plasma_frequency_eV": 3.76, "highest_plasma_frequency_eV": 4.34, "resistivity_times_mean_free_path_along_best_axis_1e-16_ohm_m2": 10.1, "resistivity_times_mean_free_path_along_worst_axis_1e-16_ohm_m2": 14.0}, "structure": {"cell": {"a": 4.294, "c": 7.942}, "sites": [["Sc", "1a", 0, 0, 0], ["Zr", "1d", "1/3", "2/3", 0.5], ["Ni", "2g", 0, 0, 0.3431], ["Ni", "2h", "1/3", "2/3", 0.1612], ["In", "2i", "2/3", "1/3", 0.2445]], "relaxed_in": "r²SCAN", "starting_structure": "a calculated one from the Open Quantum Materials Database"}, "ground_state": {"method": "r²SCAN", "program": "dft", "energy_above_hull_meV_per_atom": 41, "magnetic_order": "none"}, "notes_on_the_results": {"notes": ["The plasma frequency is 4.34 eV in the ab plane and 3.76 along c, with a root mean square of 4.16. On their own k-mesh, these sums have 0.77 states per eV and atom at the Fermi level.", "The resistivity times λ is 10.1 × 10⁻¹⁶ Ω m² in the ab plane and 14.0 along c, with a harmonic mean of 11.2."]}, "run_times": {"this_property": ["r²SCAN single point with band energies, 2 runs (8 atoms, 405 k-points): 19 s (bands at 64 k-points) and 25 s (bands at 135 k-points) on 4 vCPUs (AMD EPYC).", "r²SCAN single point with band energies (8 atoms, 405 k-points, bands at 320 k-points): 16 s on 16 vCPUs (AMD EPYC).", "BoltzTraP2, band interpolation and Boltzmann transport, 2 runs (8 atoms, 5 bands): 4 s (64 irreducible k-points) and 4 s (135 irreducible k-points) on 4 vCPUs (AMD EPYC).", "Together these used 7.7 vCPU-minutes."]}}